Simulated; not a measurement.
{"formula": "Al6Ge5", "space_group": "R-3c", "property": "Seebeck coefficient against doping and temperature", "of": {"carriers": "electrons"}, "method": {"name": "Boltzmann equation at a constant relaxation time, on r²SCAN's bands with spin–orbit coupling", "program": "The DFT code and BoltzTraP2 26.3.1", "known_error": "In our tests on 18 doped crystals with gaps under 1 eV in r²SCAN, it missed 76 measured coefficients by 24 μV/K in the median, and nine in ten by under 100."}, "notes": ["Each mass is that of one parabolic band with as many electrons and the same conductivity or Seebeck coefficient. Those are of the electrons alone, and count the undoped crystal's own among them.", "The values without an axis are for grains of all orientations side by side.", "While one sign of carrier conducts, the coefficient depends on how the relaxation time changes with energy, and not on its length. The second set of values has scattering in proportion to the density of states, which in doped crystals missed measurements by more, nearly always falling short, and sometimes had the wrong sign.", "The highest power factor is sought among the dopings of 10¹⁷ to 10²¹ per cm³ that give the coefficient the carriers' own sign, and leave the Fermi level within 0.5 eV of the gap.", "Doping only moves the Fermi level in the static crystal's bands, which is crude at 10²¹ per cm³. Phonon drag and polarons are left out, and whether the crystal can be so doped or so heated isn't calculated."], "caution": "Some of these results are doubtful; see the notes after them.", "structure": {"cell": {"a": 11.456, "c": 11.665}, "sites": [["Al", "36f", 0.0763, 0.2388, 0.4091], ["Ge", "12c", 0, 0, 0.1435], ["Ge", "18e", 0.3498, 0, 0.25]], "relaxed_in": "r²SCAN", "starting_structure": "a calculated one from the Materials Project"}, "values": {"net_doping_per_cm3": [1e+18, 1e+19, 1e+20, 1e+21], "seebeck_coefficient_microvolt_per_K": {"300 K": [-546, -350, -174, -53], "600 K": [-618, -456, -265, -102], "900 K": [-189, -434, -316, -137]}, "seebeck_coefficient_with_scattering_by_density_of_states_microvolt_per_K": {"300 K": [-472, -277, -103, -27], "600 K": [-466, -379, -192, -53], "900 K": [89, -266, -246, -82]}, "seebeck_coefficient_by_axis_microvolt_per_K": {"a": {"300 K": [-553, -357, -182, -51], "600 K": [-615, -460, -267, -96], "900 K": [-175, -428, -312, -129]}, "c": {"300 K": [-529, -333, -155, -60], "600 K": [-626, -447, -258, -118], "900 K": [-233, -452, -325, -159]}}, "conductivity_over_relaxation_time_1e18_per_ohm_m_s": {"300 K": [0.11, 1.1, 9.8, 72], "600 K": [0.091, 0.86, 8.3, 66], "900 K": [0.42, 0.83, 7.0, 59]}, "conductivity_over_relaxation_time_by_axis_1e18_per_ohm_m_s": {"a": {"300 K": [0.11, 1.1, 11, 84], "600 K": [0.1, 0.95, 9.3, 75], "900 K": [0.48, 0.93, 7.8, 65]}, "c": {"300 K": [0.095, 0.93, 8.2, 48], "600 K": [0.07, 0.67, 6.3, 48], "900 K": [0.3, 0.64, 5.4, 47]}}, "undoped_seebeck_coefficient_microvolt_per_K": {"300 K": -297, "600 K": -188, "900 K": -118}, "undoped_seebeck_coefficient_with_scattering_by_density_of_states_microvolt_per_K": {"300 K": 473, "600 K": 241, "900 K": 141}, "undoped_seebeck_coefficient_by_axis_microvolt_per_K": {"a": {"300 K": -122, "600 K": -129, "900 K": -104}, "c": {"300 K": -992, "600 K": -420, "900 K": -160}}, "undoped_conductivity_over_relaxation_time_1e18_per_ohm_m_s": {"300 K": 2.2e-05, "600 K": 0.028, "900 K": 0.4}, "undoped_conductivity_over_relaxation_time_by_axis_1e18_per_ohm_m_s": {"a": {"300 K": 2.6e-05, "600 K": 0.033, "900 K": 0.46}, "c": {"300 K": 1.3e-05, "600 K": 0.017, "900 K": 0.28}}, "undoped_carriers_of_each_sign_per_cm3": {"300 K": 120000000000000.0, "600 K": 1.9e+17, "900 K": 3.2e+18}, "fermi_level_above_the_conduction_band_bottom_eV": {"300 K": [-0.1, -0.04, 0.04, 0.18], "600 K": [-0.26, -0.14, -0.02, 0.16], "900 K": [-0.35, -0.27, -0.09, 0.13]}, "conductivity_mass_in_electron_masses": {"300 K": [0.27, 0.27, 0.29, 0.39], "600 K": [0.33, 0.33, 0.34, 0.43], "900 K": [0.39, 0.39, 0.4, 0.48]}, "seebeck_mass_in_electron_masses": {"300 K": [1.5, 1.5, 1.6, 1.8], "600 K": [1.7, 1.7, 1.8, 1.8], "900 K": [1.8, 1.8, 1.8, 1.8]}, "highest_power_factor_over_relaxation_time_1e10_W_per_m_K2_s": {"300 K": 33, "600 K": 78, "900 K": 110}, "doping_at_that_power_factor_per_cm3": {"300 K": 3e+20, "600 K": 4e+20, "900 K": 7e+20}, "seebeck_coefficient_at_that_power_factor_microvolt_per_K": {"300 K": -117, "600 K": -156, "900 K": -167}, "gap_of_these_bands_eV": 0.63}, "ground_state": {"method": "r²SCAN", "program": "dft", "energy_above_hull_meV_per_atom": 47, "magnetic_order": "none"}, "notes_on_the_results": {"notes": ["The undoped crystal's own electrons and holes change the coefficient by 10 μV/K or more up to 10¹⁸ per cm³ at 600 K and up to 10¹⁹ at 900 K, and the second set's often at heavier doping and lower temperature too. Those values hang on the gap, and on giving electrons and holes the same relaxation time. r²SCAN usually makes a gap too narrow. HSE06 gives these bands a gap of 0.78 eV.", "The bands have a gap of 0.63 eV, against a gap of 0.68 eV without spin–orbit coupling.", "Within 0.3 eV of their bottom, the conduction bands have minima at a point near k = (0.31, 0.38, 0.19) (12 valleys), at a point near k = (0, 0.23, 0.27) (6 valleys, 0.16 eV higher) and at a point near k = (0, 0.35, 0.46) (6 valleys, 0.22 eV higher). Here k is in the reciprocal axes of the conventional cell. Valleys with a barrier of under 15 meV between them count as one. Where two bands cross, the interpolation can make the crossing look like a valley.", "The sums count the calculated bands' states within 1.2 eV of the band edges, with BoltzTraP2's limit on the Fermi function's argument (fd._FD_XMAX) set to 60. For the second set, our script finds the mean squared velocity at each energy in bins of 0.005 meV, on up to eight randomly shifted k-meshes.", "BoltzTraP2 interpolated the bands from 529 k-points that symmetry leaves distinct, and misses further points near the edges by about 4 meV. As a check, the sums were repeated with those further points in the interpolation, with other random shifts. That changes the given tables of Seebeck coefficients and conductivities by 1% or less, with a coefficient's size taken as at least 86 μV/K and at most 500.", "The undoped values hang on the gap, and the coefficient above all on the assumption that electrons and holes have the same relaxation time. At 300, 600 and 900 K the two sets disagree even in its sign, so the bands alone don't settle it. At 300 K they hold only for a perfect crystal, since a real one's defects can outnumber so few carriers.", "The remaining notes are on the crystal's structure and ground state.", "At its size, the gap in r²SCAN is typically 20 to 40% too narrow, by our tests, and can be under half the real one."]}, "run_times": {"this_property": ["r²SCAN+SOC single point with band energies, 5 runs (22 atoms, 54 k-points): from 20 s (bands at 17 k-points) to 2.1 min (bands at 186 k-points) on 16 vCPUs (AMD EPYC), summing to 6.3 min.", "BoltzTraP2, band interpolation and Boltzmann transport, 2 runs (22 atoms, 17 bands): 22 s (529 irreducible k-points) and 22 s (561 irreducible k-points) on 4 vCPUs (AMD EPYC).", "BoltzTraP2, band interpolation and search for valleys (22 atoms, 17 bands, 529 irreducible k-points): 10 s on 4 vCPUs (AMD EPYC).", "Together these used 1.8 vCPU-hours."]}}